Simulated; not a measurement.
{"formula": "Ba2SiO4", "space_group": "Pnma", "property": "relaxed structure and ground state", "method": {"name": "RPBE", "program": "dft", "in_general": "The crystal is relaxed with density functional theory in a plane-wave PAW code, using RPBE, a GGA functional, with spin. DFT starts from a learned potential's guess (PET-MAD or PET-OMat) where that lies near the starting structure, and from the starting structure too where the guess goes far. A few collinear magnetic orders are tried wherever a moment survives, and the relaxation keeps the starting symmetry unless such an order lowers it. All this is at 0 K, for perfectly ordered crystals, without zero-point energy, spin–orbit coupling, a Hubbard U or long-range dispersion forces."}, "values": {"volume_Å3_per_atom": 17.15, "density_g_per_cm3": 5.07, "formation_energy_eV_per_atom": -2.813, "band_gap_eV": 4.66, "least_direct_gap_eV": 4.66, "magnetic_order": "none"}, "structure": {"cell": {"a": 7.633, "b": 5.947, "c": 10.576}, "sites": [["Ba", "4c", 0.0015, 0.25, 0.1952], ["Ba", "4c", 0.3355, 0.25, 0.9238], ["Si", "4c", 0.276, 0.25, 0.58], ["O", "4c", 0.1928, 0.25, 0.4329], ["O", "4c", 0.4924, 0.25, 0.5778], ["O", "8d", 0.2005, 0.02, 0.6506]], "relaxed_in": "RPBE", "starting_structure": "a calculated one from the Materials Project", "before_relaxation": {"space_group": "Pnma", "cell": {"a": 7.559, "b": 5.828, "c": 10.284}, "sites": [["Ba", "4c", 0.0081, 0.25, 0.1937], ["Ba", "4c", 0.3398, 0.25, 0.9149], ["Si", "4c", 0.2717, 0.25, 0.5801], ["O", "4c", 0.1927, 0.25, 0.4303], ["O", "4c", 0.4873, 0.25, 0.5839], ["O", "8d", 0.1935, 0.0198, 0.6509]]}}, "notes_on_the_results": {"notes": ["Relaxed Ba₂SiO₄: space group Pnma, 28 atoms in the primitive cell, 17.15 Å³ per atom, 5.07 g/cm³", "Neighbours: Ba1 has 9 O at 2.72 to 3.22 Å. Ba2 has 10 O at 2.62 to 3.36 Å and 1 Si at 3.36 Å [1 more O at 3.85 Å]. Si has 4 O (1 at 1.65, 2 at 1.66 and 1 at 1.68 Å) [SiO₄ tetrahedron]. O1 has 1 Si at 1.68 Å and 5 Ba at 2.72 to 3.12 Å. O2 has 1 Si at 1.65 Å and 4 Ba (1 at 2.62, 1 at 2.89 and 2 at 3.22 Å). O3 has 1 Si at 1.66 Å and 5 Ba at 2.76 to 3.36 Å. The shortest Ba–Ba distance is 3.84 Å.", "Formation energy: −2.813 eV per atom, from bcc Ba (space group Im-3m), Si (space group Fd-3m) and O₂ molecules.", "Magnetism: no moments survive from a start with parallel spins.", "Band gap (RPBE): 4.66 eV, direct, at Γ."]}, "run_times": {"this_calculation": ["RPBE single point, 2 runs (28 atoms): 46 s (80 k-points) and 62 s (24 k-points, spin-polarised) on 4 vCPUs (Intel Xeon).", "RPBE relaxation (28 atoms, 24 k-points, 8 steps): 1.9 min on 4 vCPUs (Intel Xeon).", "RPBE single point with band energies (28 atoms, 24 k-points, bands at 57 k-points): 8 s on 16 vCPUs (AMD EPYC).", "RPBE single point with band energies (28 atoms, 24 k-points, bands at 4 k-points): 20 s on 4 vCPUs (Intel Xeon).", "Together these used 18 vCPU-minutes."]}}